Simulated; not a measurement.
{"formula": "Sc4Hf3TiN8", "space_group": "R-3m", "property": "Bader charges", "method": {"name": "r²SCAN, with Bader's analysis of the density", "program": "our DFT code", "known_error": "In our tests on over 100 crystals, our DFT code's and VASP's mean charges of an element differed by 0.01 e in the median, and by about 0.3 e at most, in perchlorates, where our DFT code's match a calculation with all the electrons."}, "notes": ["A Bader charge is not an oxidation state: in a salt it's usually smaller, and in an alloy it also counts how the atoms share the space.", "Our own script averages the atoms' charges, and gives any maximum of the density on a bond between two like atoms of a non-metal or metalloid to those atoms.", "Electrons between the atoms, as in an electride, count as an atom's unless the density has a maximum there.", "The values leave out spin–orbit coupling."], "values": {"mean_charges_e": {"Sc": 1.79, "Hf": 2.18, "Ti": 1.82, "N": -1.94}, "mean_basin_volumes_Å3": {"Sc": 8.8, "Hf": 10.6, "Ti": 8.5, "N": 13.0}}, "structure": {"cell": {"a": 6.321, "c": 15.545}, "sites": [["Sc", "3a", 0, 0, 0], ["Sc", "9e", 0.5, 0, 0], ["Hf", "9d", 0.5, 0, 0.5], ["Ti", "3b", 0, 0, 0.5], ["N", "6c", 0, 0, 0.2485], ["N", "18h", 0.1653, 0.8347, 0.5811]], "relaxed_in": "r²SCAN", "starting_structure": "a calculated one from the Alexandria database"}, "ground_state": {"method": "r²SCAN", "program": "our DFT code", "energy_above_hull_meV_per_atom": 16, "magnetic_order": "none"}, "run_times": {"this_property": ["Our DFT code, r²SCAN single point with Bader charges (16 atoms, 11×11×11 k-mesh): 20 s on 16 vCPUs (AMD EPYC)."]}}